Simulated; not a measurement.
{"formula": "K3U3VSe8", "space_group": "R-3m", "property": "plasma frequency and Fermi velocity", "method": {"name": "r²SCAN+rVV10", "program": "The DFT code and BoltzTraP2 26.3.1", "known_error": "In our tests on 28 metals, its plasma frequencies missed the measured ones by 13% in the median and were mostly too high, most of all in the magnets Fe and FeSn, at 1.7 and 2.6 times the measured."}, "notes": ["BoltzTraP2 interpolated the bands from 366 irreducible k-points. The sums over the Fermi surface are at 300 K, without spin–orbit coupling. The plasma frequency is Drude's, unscreened. All electrons are taken to have one mean free path λ, which isn't calculated. Correlations that make electrons heavier are left out.", "In reality an actinide's 5f bands are much changed by spin–orbit coupling and by correlation, which are left out, so these figures are only a rough guide wherever those bands reach the Fermi level.", "These are the figures of the magnetic order that is given, and can change much with that order.", "The remaining notes are on the crystal's structure and ground state.", "A partly filled 5f shell has several states in r²SCAN, and a calculation can end in one that is up to 0.1 eV per atom above the lowest, with another gap and another ranking of the magnetic orders.", "The ground state's moments on uranium are the spins alone, without the orbital moments that spin–orbit coupling brings. The real moments on uranium, and their order, may be quite different, or they may vanish.", "r²SCAN puts the filled 5f levels of uranium too high and the empty ones too low, which can close a gap, and then makes its magnetic order unreliable.", "Without a U, r²SCAN+rVV10 can turn an insulating sulfide or selenide with moments into a metal, as r²SCAN did GaV₄S₈ in our tests, though most such metals had no gap in HSE06 either.", "r²SCAN+rVV10 can give a metal moments that are too large, or that the real one lacks, and can choose the wrong order."], "caution": "Some of these results are doubtful; see the notes after them.", "structure": {"cell": {"a": 8.217, "c": 23.078}, "sites": [["K", "9d", 0.5, 0, 0.5], ["U", "9e", 0.5, 0, 0], ["V", "3a", 0, 0, 0], ["Se", "6c", 0, 0, 0.2626], ["Se", "18h", 0.1596, 0.8404, 0.0659]], "relaxed_in": "r²SCAN+rVV10", "starting_structure": "a calculated one from the Alexandria database"}, "values": {"plasma_frequency_eV": 1.29, "rms_fermi_velocity_1e5_m_per_s": 2.76, "resistivity_times_mean_free_path_1e-16_ohm_m2": 83.9, "lowest_plasma_frequency_eV": 0.03, "highest_plasma_frequency_eV": 1.58, "resistivity_times_mean_free_path_along_best_axis_1e-16_ohm_m2": 55.9, "resistivity_times_mean_free_path_along_worst_axis_1e-16_ohm_m2": null, "spin_polarisation_of_current_percent": 100}, "ground_state": {"method": "r²SCAN+rVV10", "program": "dft", "energy_above_hull_meV_per_atom": 24, "magnetic_order": "ferromagnetic", "kind_of_order_is_decided_in_this_method": false}, "notes_on_the_results": {"notes": ["The plasma frequency is 1.58 eV in the ab plane and 0.03 along c, with a root mean square of 1.29.", "The resistivity times λ is 55.9 × 10⁻¹⁶ Ω m² in the ab plane and over 100000 along c, with a harmonic mean of 83.9. A product of over 999 isn't given as a value, since it is only rough, and the k-mesh's noise can make it far too low.", "The mean plasma frequency is 1.29 eV for the majority spin and 0.00 eV for the minority spin, which add in squares. In these sums the two spins have 0.25 and 0.00 states per eV and atom. With one relaxation time, the current's spin polarisation is 100%, in favour of the majority spin.", "A plasma frequency under 0.2 eV may be mostly the k-mesh's noise.", "The remaining notes are on the crystal's structure and ground state.", "The magnetic order is undecided, since the lowest states are too close to rank with confidence."]}, "run_times": {"this_property": ["r²SCAN+rVV10 single point with band energies, 7 runs (15 atoms, 6×6×6 k-mesh, spin-polarised): from 63 s (bands at 28 k-points) to 3.5 min (bands at 320 k-points) on 16 vCPUs (Intel Xeon), summing to 14 min.", "BoltzTraP2, band interpolation and Boltzmann transport, 4 runs (15 atoms, 7 bands): from 2 s (28 irreducible k-points) to 3 s (366 irreducible k-points) on 4 vCPUs (AMD EPYC), summing to 9 s.", "Together these used 3.7 vCPU-hours."]}}